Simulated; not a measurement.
{"formula": "Hg3AsS4Cl", "space_group": "P6_3mc", "property": "the band gap in LAK, TASK, mTASK or HLE17, semilocal stand-ins for a hybrid", "method": {"name": "a meta-GGA made for gaps, starting from the crystal as relaxed in r²SCAN", "program": "VASP 6.6.1", "settings": {"functional": "LAK"}, "run_in": "LAK", "in_general": "Each meta-GGA is self-consistent on the ground state's structure and magnetic order, without spin–orbit coupling. Against measured gaps, our mean signed errors for s–p semiconductors and for insulators over 4.5 eV were: TASK +0.1 and −0.5 eV, mTASK +0.4 and +0.5, LAK −0.2 and −2.4, HLE17 −0.3 and −1.7, and r²SCAN −0.6 and −2.5. All were low for oxides with empty d shells, and TASK averaged −0.7 in oxides and fluorides. VASP gives the levels, and our own scripts find the band edges. Any check in GPAW calls Libxc through a wrapper of our own for LAK and HLE17, and makes some of its PAW files afresh."}, "values": {"band_gap_in_LAK_in_eV": 1.94, "excess_of_the_least_direct_gap_over_the_band_gap_in_LAK_in_eV": 0.38}, "structure": {"cell": {"a": 7.511, "c": 9.263}, "sites": [["Hg", "6c", 0.4967, 0.5033, 0], ["As", "2a", 0, 0, 0.0166], ["S", "2b", "1/3", "2/3", 0.1349], ["S", "6c", 0.1487, 0.8513, 0.3853], ["Cl", "2b", "1/3", "2/3", 0.7115]], "relaxed_in": "r²SCAN", "starting_structure": "a measured one from the Crystallography Open Database"}, "notes_on_the_results": {"notes": ["Band gap in LAK, by VASP, on the structure that r²SCAN gave: 1.94 eV, indirect, from K to a point near k = (0, 0, 0.2). The least direct gap is 2.32 eV, at a point near k = (0.06, 0, 0). Here k is in the reciprocal axes of the conventional cell.", "Band gap in r²SCAN itself, by our DFT code in the ground state: 1.75 eV, indirect, from K to a point near k = (0, 0, 0.2)."]}, "run_times": {"this_calculation": ["VASP, LAK ground state and band-edge search (18 atoms, 3×3×3 k-mesh): 11 min on 16 vCPUs (AMD EPYC)."]}}